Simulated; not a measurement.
{"formula": "YNiIrGe2", "space_group": "I-4m2", "property": "Mössbauer parameters", "of": {"nucleus": "193Ir"}, "method": {"name": "r²SCAN", "program": "dft", "known_error": "These runs use the DFT code's usual PAW data, as the ground state did."}, "notes": ["The hyperfine field rests on the calculated magnetic order, leaves out its orbital and dipolar parts, which can be as large, and isn't given as a value. It has hardly been tested at this nucleus, and may be several times off.", "Spin–orbit coupling is left out, which can move the gradients at and beside Ir. In our tests it moved some heavy elements' by next to nothing, and Bi's in Bi₂Se₃ by over half.", "The gradients are those of the magnetic state, whose order, uneven filling of the orbitals or slight distortion can give a site a gradient or an asymmetry that the structure's symmetry forbids.", "The remaining notes are on the crystal's structure and ground state.", "r²SCAN can give a metal moments that are too large, or that the real one lacks, and can choose the wrong order."], "caution": "The crystal's structure or ground state is in some doubt; see the notes after the results.", "structure": {"cell": {"a": 4.055, "c": 10.256}, "sites": [["Y", "2a", 0, 0, 0], ["Ni", "2c", 0, 0.5, 0.25], ["Ir", "2d", 0, 0.5, 0.75], ["Ge", "4e", 0, 0, 0.3781]], "relaxed_in": "r²SCAN", "starting_structure": "a calculated one from the Alexandria database"}, "values": {"sites": {"Ir": {"isomer_shift_mm_per_s": -0.18, "quadrupole_splitting_mm_per_s": -1.56, "Vzz_1e21_V_per_m2": -10.1, "asymmetry": 0, "Vzz_axis": "along c", "contact_hyperfine_field_T": null}}}, "ground_state": {"method": "r²SCAN", "program": "dft", "energy_above_hull_meV_per_atom": 79, "magnetic_order": "antiferromagnetic"}, "notes_on_the_results": {"notes": ["The parameters are for atoms at rest. Velocities are for the γ ray of 73 keV. The splitting has the sign of eQVzz, for the ground level's tabulated quadrupole moment Q of +751 mb (Stone, IAEA, INDC(NDS)-0833, 2021).", "At Ir the calculation gives a contact hyperfine field of size 33.3 T.", "By Löwdin's projections in the DFT code, Ir's d orbitals hold 8.14 electrons, and dxy + dx²−y² − (dxz + dyz)/2 − dz² is −0.08, with z along the axis of Vzz. These counts move charge from anions to cations, so they compare only between sites with like neighbours, and to about 0.03 electron. A positive imbalance makes Vzz more positive, but uneven p orbitals, which aren't counted, often outweigh it.", "The isomer shift is against Ir metal, from the density at the nucleus by a straight line that is fitted to the measured shifts of 7 sites. So few sites make the known error itself unsure, and five of them are complex ions, which we calculated in salts of our own choice.", "The remaining notes are on the crystal's structure and ground state.", "The crystal lies 79 meV per atom above another structure of this formula, one built by analogy with a form of CeNiIrGe₂, in space group P4/nmm."]}, "run_times": {"this_property": ["r²SCAN single point with electric field gradients (10 atoms, 2,312 k-points, spin-polarised): 3.1 min on 16 vCPUs (Intel Xeon).", "r²SCAN single point with electric field gradients on a coarser k-mesh as a check (10 atoms, 1,152 k-points, spin-polarised): 3.8 min on 4 vCPUs (Intel Xeon).", "r²SCAN single point (10 atoms, 576 k-points, spin-polarised): 35 s on 16 vCPUs (AMD EPYC).", "Together these used 75 vCPU-minutes."]}}